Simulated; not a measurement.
{"formula": "POF3", "space_group": "P-3m1", "property": "relaxed structure and formation energy", "method": {"name": "r²SCAN+rVV10", "program": "dft", "known_error": "On crystals of molecules or chains in our tests, it missed measured formation enthalpies by 0.07 eV per atom and volumes by 3% on average; but in 131 F-rich crystals, r²SCAN+rVV10, mostly without a U, made every volume smaller than the measured one, by 6% on average. Its competing phases and elements may have used any of our builds. Put on one zero, their energies agreed within 0.13 meV per atom in nine of ten, but about one magnetic run in fifty ended in another state."}, "notes": ["A learned potential took the relaxation's first steps, and DFT finished it. No distortion of lower symmetry was looked for, except any that an order of spins or orbitals brings, so the crystal may be unstable against one.", "The hull is built from a list of measured and predicted phases of these elements, in the same method. Most of those were relaxed by a learned potential and then loosely by DFT, which in a few left the potential's cell as it was.", "The cohesive energy is relative to free atoms, and not to free molecules.", "The formation energy is relative to black P (measured enthalpies usually start from red P or else from white P, which lies higher), O₂ molecules and F₂ molecules.", "In a crystal of molecules, the gap in r²SCAN+rVV10 was typically 35 to 45% narrower than by G₀W₀ in our tests."], "caution": "Some of these results are doubtful; see the notes after them.", "structure": {"cell": {"a": 5.224, "c": 5.894}, "sites": [["P", "2d", "1/3", "2/3", 0.1855], ["O", "2d", "1/3", "2/3", 0.9396], ["F", "6i", 0.1826, 0.8174, 0.3008]], "relaxed_in": "r²SCAN+rVV10", "before_relaxation": {"source": "a calculated one from the Alexandria database", "space_group": "P-3m1", "cell": {"a": 5.508, "c": 6.267}, "sites": [["P", "2d", "1/3", "2/3", 0.187], ["O", "2d", "1/3", "2/3", 0.9546], ["F", "6i", 0.1885, 0.8115, 0.2982]]}}, "values": {"formation_energy_eV_per_atom": -2.674, "energy_above_hull_meV_per_atom": 0, "cohesive_energy_eV_per_atom": 4.48, "band_gap_eV": 6.78, "gap_is_direct": false, "least_direct_gap_eV": 6.9, "density_g_per_cm3": 2.48, "volume_Å3_per_atom": 13.93, "magnetic_order": "none", "dimensions_of_bonding": 0, "is_polar": false, "nearest_neighbours_Å": {"P–O": 1.45, "P–F": 1.52}, "neighbours": {"P": "1 O at 1.45 Å and 3 F at 1.52 Å", "O": "1 P at 1.45 Å", "F": "1 P at 1.52 Å"}, "lowest_mixture_of_other_formulas": [{"formula": "P2O3F4", "space_group": "Pcca", "share_of_atoms": 0.6, "formation_energy_eV_per_atom": -2.539, "structure_is_from": "the Materials Project"}, {"formula": "PF5", "space_group": "P6_3/mmc", "share_of_atoms": 0.4, "formation_energy_eV_per_atom": -2.827, "structure_is_from": "the Materials Project"}], "energy_above_that_mixture_meV_per_atom": -19}, "measured": ["Measured on POF3 (phase not stated): density 1.7 g/cm³ (at the melting point)."], "notes_on_the_results": {"notes": ["The strongest bonds, judged by their lengths, form separate POF₃ groups, and the shortest contact between those is F–F at 2.86 Å.", "Learned potentials relaxed some other structures of this formula and put them higher, and DFT didn't calculate them, so one may still be lower.", "No moments survive from a start with parallel spins.", "The band gap is indirect, from K to Γ. The least direct gap lies at Γ."]}, "run_times": {"relaxation_and_ground_state": ["The learned potential PET-MAD, first guess at the structure, which DFT may not use (10 atoms): 9 s on 4 vCPUs (AMD EPYC).", "r²SCAN+rVV10 single point (10 atoms, 72 k-points, spin-polarised): 12 s on 4 vCPUs (Intel Xeon).", "r²SCAN+rVV10 relaxation (10 atoms, 72 k-points, 10 steps): 15 s on 4 vCPUs (Intel Xeon).", "r²SCAN+rVV10 relaxation (10 atoms, 336 k-points, 2 steps): 12 s on 16 vCPUs (Intel Xeon).", "r²SCAN+rVV10 single point with band energies, 2 runs (10 atoms, 100 k-points): 7 s (bands at 16 k-points) and 16 s (bands at 79 k-points) on 4 vCPUs (Intel Xeon).", "Together these used 7.1 vCPU-minutes."]}}